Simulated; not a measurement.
{"formula": "Y8As3PTe3", "space_group": "R-3m", "property": "relaxed structure and formation energy", "method": {"name": "r²SCAN+rVV10", "program": "dft"}, "notes": ["A learned potential took the relaxation's first steps, and DFT finished it. No distortion of lower symmetry was looked for, except any that an order of spins or orbitals brings, so the crystal may be unstable against one.", "The values with spin–orbit coupling rest on a further run, with no atom moved. All the others leave it out.", "The hull is built from a list of measured and predicted phases of these elements, in the same method. Most of those were relaxed by a learned potential and then loosely by DFT, which in a few left the potential's cell as it was.", "In our tests the cohesive energies of 22 transition metals missed by 0.4 eV per atom on average, and a compound carries its elements' errors in proportion.", "The states at the Fermi level are averaged over about 0.1 eV.", "A label such as Y1 counts that element's sites, in the structure's order.", "Our list of phases has no other structure of this formula, so none was compared."], "structure": {"cell": {"a": 8.269, "c": 20.895}, "sites": [["Y", "6c", 0, 0, 0.239], ["Y", "18h", 0.1651, 0.8349, 0.5733], ["As", "9d", 0.5, 0, 0.5], ["P", "3b", 0, 0, 0.5], ["Te", "9e", 0.5, 0, 0]], "relaxed_in": "r²SCAN+rVV10", "before_relaxation": {"source": "a calculated one from the Alexandria database", "space_group": "R-3m", "cell": {"a": 8.312, "c": 21.06}, "sites": [["Y", "6c", 0, 0, 0.2387], ["Y", "18h", 0.1642, 0.8358, 0.5728], ["As", "9d", 0.5, 0, 0.5], ["P", "3b", 0, 0, 0.5], ["Te", "9e", 0.5, 0, 0]]}}, "values": {"formation_energy_eV_per_atom": -1.625, "energy_above_hull_meV_per_atom": 66, "cohesive_energy_eV_per_atom": 5.29, "band_gap_eV": 0.0, "states_at_fermi_level_per_eV_per_atom": 0.45, "unenhanced_sommerfeld_coefficient_mJ_per_K2_per_mol_of_atoms": 1.05, "density_g_per_cm3": 5.43, "volume_Å3_per_atom": 27.5, "magnetic_order": "none", "formation_energy_with_spin_orbit_eV_per_atom": -1.622, "band_gap_with_spin_orbit_eV": 0.0, "states_at_fermi_level_with_spin_orbit_per_eV_per_atom": 0.45, "dimensions_of_bonding": 3, "is_polar": false, "nearest_neighbours_Å": {"Y–P": 2.82, "Y–As": 2.83, "Y–Te": 3.07}, "neighbours": {"Y1": "3 As at 2.83 Å and 3 Te at 3.10 Å [YAs₃Te₃ octahedron, angles 84 to 94°]", "Y2": "1 P at 2.82 Å, 2 As at 2.85 Å and 2 Te at 3.07 Å [YPAs₂Te₂ square pyramid]", "As": "6 Y (2 at 2.83 and 4 at 2.85 Å)", "P": "6 Y at 2.82 Å", "Te": "6 Y (4 at 3.07 and 2 at 3.10 Å)"}, "shortest_distances_of_other_pairs_Å": {"Y–Y": 3.87}, "lowest_mixture_of_other_formulas": [{"formula": "Y2AsTe", "space_group": "P6_3/mmc", "share_of_atoms": 0.4, "formation_energy_eV_per_atom": -1.787, "structure_is_by_analogy": true}, {"formula": "Y4As3Te", "space_group": "P6_3/mmc", "share_of_atoms": 0.267, "formation_energy_eV_per_atom": -1.823, "structure_is_by_analogy": true}, {"formula": "Y2PTe", "space_group": "P6_3/mmc", "share_of_atoms": 0.267, "formation_energy_eV_per_atom": -1.838, "structure_is_by_analogy": true}, {"formula": "Y", "share_of_atoms": 0.067}], "energy_above_that_mixture_meV_per_atom": 66}, "notes_on_the_results": {"notes": ["Through its 3 As and 3 Te, Y1 shares edges with 12 Y, and corners with 6 Y (Y–As/Te–Y 180°). Through its 2 As, 1 P and 2 Te, Y2 shares edges with 8 Y, and corners with 9 Y (Y–As/Te/P–Y 94 to 180°).", "The formation energy is relative to hcp Y (ferromagnetic in r²SCAN+rVV10, unlike the real metal; the moments lower that metal by about 40 meV per Y atom), grey As, black P (measured enthalpies usually start from red P or else from white P, which lies higher) and trigonal Te.", "No lower state came from starting with parallel or opposed spins."], "on_the_method": {"known_error": "On compounds with a large volume per atom in our tests, it missed measured formation enthalpies by 0.06 eV per atom and volumes by 1.7% on average. Its competing phases and elements may have used any of our builds. Put on one zero, their energies agreed within 0.13 meV per atom in nine of ten, but about one magnetic run in fifty ended in another state."}}, "run_times": {"relaxation_and_ground_state": ["The learned potential PET-MAD, first guess at the structure, which DFT may not use (15 atoms): 11 s on 4 vCPUs (Intel Xeon).", "r²SCAN+rVV10 single point, 3 runs (15 atoms): from 14 s (108 k-points, light settings) to 28 s (3×3×3 k-mesh, spin-polarised) on 4 vCPUs (AMD EPYC), summing to 57 s.", "r²SCAN+rVV10 single point, 9 runs: from 6 s to 30 s (both of those: 15 atoms, 108 k-points, spin-polarised, light settings) on 16 vCPUs, summing to 2.0 min.", "r²SCAN+rVV10 relaxation (15 atoms, 98 k-points, 5 steps): 8 s on 16 vCPUs (AMD EPYC).", "r²SCAN+rVV10 single point with band energies (15 atoms, 5×5×5 k-mesh, bands at 65 k-points): 10 s on 16 vCPUs (AMD EPYC).", "r²SCAN+rVV10 single point with density of states (15 atoms, 4×4×4 k-mesh, 8×8×8 k-mesh for the density of states): 11 s on 16 vCPUs (AMD EPYC).", "r²SCAN+rVV10+SOC single point with density of states (15 atoms, 4×4×4 k-mesh, 8×8×8 k-mesh for the density of states): 40 s on 16 vCPUs (AMD EPYC).", "Together these used 55 vCPU-minutes."]}}